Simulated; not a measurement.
{"formula": "NH4K5Zn4Sn5S17", "space_group": "I-4m2", "property": "Mössbauer parameters", "of": {"nucleus": "119Sn"}, "method": {"name": "r²SCAN+rVV10", "program": "dft", "known_error": "In our tests its isomer shifts missed 27 measured ones by 0.12 mm/s on average, and its splittings were typically a quarter off, and too large for tin(II)."}, "notes": ["The parameters are for atoms at rest. Velocities are for the γ ray of 23.87 keV. The splitting has the sign of eQVzz, for the excited level's tabulated quadrupole moment Q of −132 mb (Stone, IAEA, INDC(NDS)-0833, 2021). A site's number counts its element's sites in the structure's order.", "The isomer shift is against CaSnO₃ or SnO₂, from the density at the nucleus by a straight line that is fitted to the measured shifts of 27 sites. How well it ranks similar crystals hasn't been tested.", "Spin–orbit coupling is left out, which can move the gradients at and beside Sn. In our tests it moved some heavy elements' by next to nothing, and Bi's in Bi₂Se₃ by over half.", "The remaining notes are on the crystal's structure and ground state.", "The gap in r²SCAN+rVV10 is typically 20 to 30% too narrow, by our tests."], "values": {"sites": {"Sn1": {"isomer_shift_mm_per_s": 1.31, "quadrupole_splitting_mm_per_s": -0.17, "Vzz_1e21_V_per_m2": 2.07, "asymmetry": 0, "Vzz_axis": "along c"}, "Sn2": {"isomer_shift_mm_per_s": 1.28, "quadrupole_splitting_mm_per_s": -0.95, "Vzz_1e21_V_per_m2": 11.5, "asymmetry": 0.05, "Vzz_axis": "towards a neighbouring S"}}, "mean_isomer_shift_mm_per_s": 1.29}, "structure": {"cell": {"a": 13.813, "c": 9.343}, "sites": [["K", "2a", 0, 0, 0], ["K", "8g", 0.2636, 0.2636, 0], ["Zn", "8i", 0.1386, 0, 0.3583], ["Sn", "2c", 0, 0.5, 0.25], ["Sn", "8i", 0.224, 0, 0.7285], ["N", "2d", 0, 0.5, 0.75], ["H", "8i", 0.44, 0, 0.1855], ["S", "2b", 0, 0, 0.5], ["S", "8i", 0.2825, 0, 0.4886], ["S", "8i", 0.3585, 0, 0.9022], ["S", "16j", 0.1363, 0.1428, 0.7872]], "relaxed_in": "r²SCAN+rVV10", "starting_structure": "a measured one from the Crystallography Open Database"}, "ground_state": {"method": "r²SCAN+rVV10", "program": "dft", "energy_above_hull_meV_per_atom": 17, "magnetic_order": "none"}, "notes_on_the_results": {"notes": ["By Löwdin's projections, Sn1's valence shell holds 1.17 s and 1.94 p electrons, of which the p orbital along the axis of Vzz holds 0.63 electrons, and the two across it 0.66 each on average; Sn2's valence shell holds 1.15 s and 2.01 p electrons, of which the p orbital along the axis of Vzz holds 0.64 electrons, and the two across it 0.69 each on average. These counts move charge from anions to cations, so they compare only between sites with like neighbours, and to about 0.03 electron. In our tests an imbalance of under 0.2 electron followed the gradient poorly. In a few test crystals an s electron was worth about +3.6 mm/s of shift, and a p electron −0.4."]}, "run_times": {"this_property": ["r²SCAN+rVV10 single point with electric field gradients (36 atoms, 45 k-points): 30 s on 16 vCPUs (AMD EPYC).", "r²SCAN+rVV10 single point (36 atoms, 45 k-points): 44 s on 16 vCPUs (AMD EPYC).", "Together these used 20 vCPU-minutes."]}}